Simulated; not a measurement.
{"material": "monolayer α-In₂Se₃ (tetrahedral In down) on Pb(111)", "family": "contacts to monolayer semiconductors", "design": {"channel": "tetra-down-In2Se3", "contact": "Pb", "face": null}, "system": "monolayer α-In₂Se₃ (tetrahedral In down) on Pb(111)", "channel": "α-In₂Se₃ (tetrahedral In down)", "contact": "Pb", "contact_structure": "fcc", "contact_face": "(111)", "method": "One unstrained sheet on a slab of the contact, relaxed in r²SCAN+rVV10 by our DFT code, with 0.1 eV of Gaussian smearing, from a structure that the learned potential PET-MAD had chosen and relaxed. The free sheet's HSE06 band edges, with spin–orbit shifts from r²SCAN in VASP, are placed by the electrostatic potential at the sheet's innermost atoms. The values are the cells' weighted mean.", "check_against_measurements": {"summary": "Against published spectra of 18 monolayers on clean conductors (such as those of Bruix et al.), hole barriers were 0.20 eV off (root mean square, and 0.64 at worst), and the change from one channel to another 0.13 eV off, while three monolayer transistors' electron barriers (Xing et al. and Liu et al.) were 0.16 to 0.63 eV under the calculated ones. The change from one contact to another is much less sure: in those spectra it was 0.23 eV off, no better than predicting no change (0.20), and in devices, mostly of thicker flakes that were calculated as one sheet, it was 0.34 eV off against 0.42, a gain that rests on one laboratory's series, with only 5 of 14 large calculated changes measured at half their size or more. One more measured contact gave no result, as its relaxation didn't settle. A later comparison, with one spectrum each of MoSSe, WSSe, PtTe₂, phosphorene, arsenene and PbI₂ (such as that of Sakano et al.), was worse: their hole barriers were 0.38 eV off (0.73 for phosphorene), and a change of channel 0.41 eV, against 0.73 for predicting none. Beyond those, only the dichalcogenides of Mo and W, PtSe₂, InSe and GaSe were compared. The other properties, the metallic compounds and most of the other contacts weren't.", "properties": {"electron barrier": {"bar": "missed, with an error of 0.23 eV in a change of contact in spectra, against 0.20 for predicting no change, though it met the bar in devices and, over all the spectra, for a change of channel", "least_change_taken_as_resolved": "0.45 eV"}, "hole barrier": {"bar": "missed, with an error of 0.23 eV in a change of contact in spectra, against 0.20 for predicting no change, though it met the bar in devices and, over all the spectra, for a change of channel", "least_change_taken_as_resolved": "0.45 eV"}}, "failed": {"a barrier's change between two contacts, against spectra": "an error in a change of 0.23 eV, against a bar of 0.40 and 0.20 for predicting no change, though it beat that against devices"}}, "limits": "This is an ideal, clean and static contact to an undoped sheet, unlike a metal that is evaporated straight onto one. The free sheet's edges are moved rigidly, which leaves out the contact's screening of the gap and the mixing of their states. Barriers read from transistors can be far lower. Only pure Fe, Co and Ni have spin, and no charge density wave is looked for, though a contact's free top layer can relax into one. The sheet can shift one thin slab's work function by up to about 0.3 eV.", "notes": ["its edges are moved with the potential at its middle, so once carriers enter a band that lies on one side, the barriers can be off by about 0.3 eV"], "definitions": "The electron barrier is the sheet's conduction edge less the Fermi level, and the hole barrier the Fermi level less its valence edge. The spacing is between the two facing planes of atoms. The work of separation parts the two without letting either relax.", "free_sheet": {"structure": "α", "lattice_A": [4.028, 4.028], "ionisation_energy_eV": 5.498, "electron_affinity_eV": 3.96}, "values": {"electron_barrier_eV": 0.091, "hole_barrier_eV": 1.446, "work_function_of_slab_underside_eV": 3.815, "vacuum_level_change_on_adding_sheet_eV": 1.613, "rigid_work_of_separation_J_per_m2": 0.334, "spacing_between_outer_planes_A": 3.381}, "cells": [{"contact_thickness": "4 planes", "contact_strains": [-0.0042, -0.0042], "area_A2": 42.15, "weight": 0.5, "values": {"electron_barrier_eV": 0.094, "hole_barrier_eV": 1.444, "work_function_of_slab_underside_eV": 3.949, "vacuum_level_change_on_adding_sheet_eV": 1.475, "rigid_work_of_separation_J_per_m2": 0.294, "spacing_between_outer_planes_A": 3.482}, "largest_force_eV_per_A": 0.019, "structure_from_learned_potential": {"cell_A": [[0.0, 6.976, 0.0], [-6.042, -3.488, 0.0], [0.0, 0.0, 32.821]], "symbols": ["Se", "In", "Se", "In", "Se", "Se", "In", "Se", "In", "Se", "Se", "In", "Se", "In", "Se", "Pb", "Pb", "Pb", "Pb", "Pb", "Pb", "Pb", "Pb", "Pb", "Pb", "Pb", "Pb", "Pb", "Pb", "Pb", "Pb"], "positions_A": [[-7.992, 2.378, 19.056], [-7.999, 4.701, 20.319], [-7.983, 4.712, 22.819], [-5.972, 3.542, 24.526], [-7.986, 2.379, 25.821], [-3.969, 2.377, 19.058], [-3.966, 4.703, 20.317], [-3.956, 4.712, 22.818], [-1.944, 3.543, 24.524], [-3.957, 2.379, 25.82], [-5.981, 5.861, 19.058], [-5.983, 8.187, 20.319], [-5.97, 8.201, 22.818], [-3.958, 7.03, 24.524], [-5.971, 5.868, 25.82], [0.01, 3.527, 15.626], [-2.985, 1.733, 15.63], [0.01, 0.007, 15.642], [-3.039, -1.753, 15.625], [-5.035, 1.744, 12.858], [-2.014, 3.488, 12.858], [-5.035, -1.744, 12.858], [-2.014, 0.0, 12.858], [-4.028, 3.488, 9.764], [-1.007, 5.232, 9.764], [-4.028, 0.0, 9.764], [-1.007, 1.744, 9.764], [-3.021, -1.744, 7.0], [0.0, 0.0, 7.0], [-3.021, 1.744, 7.0], [0.0, 3.488, 7.0]]}, "structure_after_dft": {"cell_A": [[0.0, 6.976, 0.0], [-6.042, -3.488, 0.0], [0.0, 0.0, 32.821]], "symbols": ["Se", "In", "Se", "In", "Se", "Se", "In", "Se", "In", "Se", "Se", "In", "Se", "In", "Se", "Pb", "Pb", "Pb", "Pb", "Pb", "Pb", "Pb", "Pb", "Pb", "Pb", "Pb", "Pb", "Pb", "Pb", "Pb", "Pb"], "positions_A": [[-7.993, 2.377, 19.045], [-7.994, 4.701, 20.3], [-7.988, 4.706, 22.81], [-5.973, 3.544, 24.493], [-7.987, 2.382, 25.806], [-3.966, 2.376, 19.048], [-3.964, 4.703, 20.3], [-3.96, 4.705, 22.81], [-1.945, 3.544, 24.494], [-3.959, 2.381, 25.805], [-5.979, 5.864, 19.048], [-5.98, 8.19, 20.3], [-5.975, 8.194, 22.81], [-3.959, 7.032, 24.493], [-5.973, 5.87, 25.805], [-0.003, 3.523, 15.566], [-2.994, 1.725, 15.566], [0.001, 0.002, 15.562], [-3.05, -1.76, 15.564], [-5.035, 1.744, 12.804], [-2.014, 3.488, 12.804], [-5.035, -1.744, 12.804], [-2.014, 0.0, 12.804], [-4.028, 3.488, 9.852], [-1.007, 5.232, 9.852], [-4.028, 0.0, 9.852], [-1.007, 1.744, 9.852], [-3.021, -1.744, 7.099], [0.0, 0.0, 7.099], [-3.021, 1.744, 7.099], [0.0, 3.488, 7.099]]}}, {"contact_thickness": "5 planes", "contact_strains": [-0.0042, -0.0042], "area_A2": 42.15, "weight": 0.5, "values": {"electron_barrier_eV": 0.089, "hole_barrier_eV": 1.449, "work_function_of_slab_underside_eV": 3.68, "vacuum_level_change_on_adding_sheet_eV": 1.752, "rigid_work_of_separation_J_per_m2": 0.374, "spacing_between_outer_planes_A": 3.28}, "largest_force_eV_per_A": 0.002, "structure_from_learned_potential": {"cell_A": [[0.0, 6.976, 0.0], [-6.042, -3.488, 0.0], [0.0, 0.0, 35.648]], "symbols": ["Se", "In", "Se", "In", "Se", "Se", "In", "Se", "In", "Se", "Se", "In", "Se", "In", "Se", "Pb", "Pb", "Pb", "Pb", "Pb", "Pb", "Pb", "Pb", "Pb", "Pb", "Pb", "Pb", "Pb", "Pb", "Pb", "Pb", "Pb", "Pb", "Pb", "Pb"], "positions_A": [[-7.988, 2.38, 21.879], [-7.996, 4.704, 23.147], [-7.978, 4.714, 25.645], [-5.966, 3.544, 27.354], [-7.98, 2.381, 28.648], [-3.965, 2.378, 21.882], [-3.962, 4.705, 23.145], [-3.952, 4.714, 25.644], [-1.938, 3.545, 27.352], [-3.952, 2.381, 28.648], [-5.977, 5.864, 21.881], [-5.979, 8.188, 23.146], [-5.965, 8.203, 25.646], [-3.952, 7.032, 27.351], [-5.966, 5.87, 28.648], [0.017, 3.525, 18.496], [-2.979, 1.73, 18.502], [0.018, 0.006, 18.514], [-3.03, -1.757, 18.495], [-5.035, 1.744, 15.704], [-2.014, 3.488, 15.704], [-5.035, -1.744, 15.704], [-2.014, 0.0, 15.704], [-4.028, 3.488, 12.76], [-1.007, 5.232, 12.76], [-4.028, 0.0, 12.76], [-1.007, 1.744, 12.76], [-3.021, -1.744, 9.784], [0.0, 0.0, 9.784], [-3.021, 1.744, 9.784], [0.0, 3.488, 9.784], [-2.014, 0.0, 7.0], [-5.035, -1.744, 7.0], [-2.014, 3.488, 7.0], [-5.035, 1.744, 7.0]]}, "structure_after_dft": {"cell_A": [[0.0, 6.976, 0.0], [-6.042, -3.488, 0.0], [0.0, 0.0, 35.648]], "symbols": ["Se", "In", "Se", "In", "Se", "Se", "In", "Se", "In", "Se", "Se", "In", "Se", "In", "Se", "Pb", "Pb", "Pb", "Pb", "Pb", "Pb", "Pb", "Pb", "Pb", "Pb", "Pb", "Pb", "Pb", "Pb", "Pb", "Pb", "Pb", "Pb", "Pb", "Pb"], "positions_A": [[-7.984, 2.382, 21.746], [-7.987, 4.705, 23.015], [-7.984, 4.708, 25.526], [-5.97, 3.545, 27.209], [-7.983, 2.383, 28.523], [-3.958, 2.382, 21.751], [-3.954, 4.708, 23.015], [-3.954, 4.708, 25.527], [-1.942, 3.545, 27.212], [-3.956, 2.382, 28.522], [-5.971, 5.869, 21.752], [-5.972, 8.195, 23.014], [-5.971, 8.195, 25.526], [-3.955, 7.033, 27.21], [-5.969, 5.87, 28.522], [-0.003, 3.539, 18.468], [-2.981, 1.711, 18.468], [0.005, 0.004, 18.478], [-3.063, -1.766, 18.466], [-5.035, 1.744, 15.71], [-2.014, 3.488, 15.71], [-5.035, -1.744, 15.71], [-2.014, 0.0, 15.71], [-4.028, 3.488, 12.858], [-1.007, 5.232, 12.858], [-4.028, 0.0, 12.858], [-1.007, 1.744, 12.858], [-3.021, -1.744, 9.97], [0.0, 0.0, 9.97], [-3.021, 1.744, 9.97], [0.0, 3.488, 9.97], [-2.014, 0.0, 7.244], [-5.035, -1.744, 7.244], [-2.014, 3.488, 7.244], [-5.035, 1.744, 7.244]]}}], "notes_on_the_results": {"notes": ["the sheet is polar, so its ionisation energy and affinity are those of the side that faces the contact; on the free sheet's far side the vacuum level differs from that side's by +1.36 eV, in r²SCAN", "in the slab's own method the sheet's conduction edge lies at −0.08 eV from the Fermi level, so with 0.1 eV of smearing electrons enter that band and hold the Fermi level there; the electron barrier uses HSE06's edge with its spin–orbit shift, which lies at +0.17 eV from that one"]}, "run_times": ["starting structure from the learned potential PET-MAD, 2 runs (31 to 35 atoms): 20 to 21 s each on 16 vCPUs (Intel Xeon).", "r²SCAN+rVV10 relaxation in our DFT code, 2 runs (31 to 35 atoms): 103 to 374 s each on 16 vCPUs (AMD EPYC, Intel Xeon).", "r²SCAN+rVV10 single point in our DFT code, 2 runs (31 to 35 atoms): 104 to 114 s each on 16 vCPUs (AMD EPYC, Intel Xeon).", "r²SCAN+rVV10 single points on the whole and its two parts in our DFT code, 2 runs (31 to 35 atoms): 149 to 181 s each on 16 vCPUs (AMD EPYC, Intel Xeon)."]}